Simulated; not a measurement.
{"formula": "Cs2RbYF6", "space_group": "Fm-3m", "property": "surface energy and band edges", "of": {"face": "(2 1 1)", "termination": "2 F, with F at 0.68 Å beneath it as cut"}, "method": {"name": "r²SCAN on a slab", "program": "dft"}, "notes": ["The cut breaks 17.5 Cs–F (3.42 Å), 5.3 Rb–F (2.66 Å) and 1.8 Y–F (2.16 Å) bonds per nm², for the two new faces together.", "The slab is bare and stoichiometric. A learned potential (PET-OMat) chose its cut and starting positions, from which r²SCAN relaxed it, with its middle held.", "The remaining notes are on the crystal's structure and ground state.", "A real form can lie above another if it is made at high pressure or temperature. DFT can also misrank two forms, as r²SCAN puts rutile above anatase, and hcp Co above bcc.", "The gap of a halide in r²SCAN is typically 25 to 35% too narrow, by our tests."], "caution": "Some of these results are doubtful; see the notes after them.", "values": {"surface_energy_J_per_m2": null, "ionisation_energy_eV": null, "electron_affinity_eV": null}, "structure": {"cell": {"a": 9.652}, "sites": [["Cs", "8c", 0.25, 0.25, 0.25], ["Rb", "4a", 0, 0, 0], ["Y", "4b", 0.5, 0.5, 0.5], ["F", "24e", 0.2758, 0, 0]], "relaxed_in": "r²SCAN", "starting_structure": "a measured one from the Crystallography Open Database", "slab": {"atoms": 90, "thickness_A": 17.7, "surface_cell": {"a": 6.83, "b": 16.72, "gamma": 90.0}}}, "ground_state": {"method": "r²SCAN", "program": "dft", "energy_above_hull_meV_per_atom": 11, "magnetic_order": "none"}, "notes_on_the_results": {"notes": ["More than 3.5 Å below the face, neighbouring atoms move 0.5 Å against each other as the slab relaxes, so it may no longer be a piece of this crystal. So its figures are unreliable, and none is given as a value.", "The remaining notes are on the crystal's structure and ground state.", "The crystal lies 11 meV per atom above another structure of this formula, one from Alexandria in space group P-1."], "on_the_method": {"known_error": "None applies, since it gives no value."}}, "run_times": {"this_property": ["The learned potential PET-OMat, first guess at the structure, which DFT may not use (10 atoms): 11 s on 4 vCPUs (Intel Xeon).", "The learned potential PET-OMat, screening and relaxations of candidate slabs, 5 runs (at most 128 atoms): from 3.1 min to 7.2 min (both of those: 1 face) on 16 vCPUs, summing to 23 min.", "r²SCAN single point, 17 runs: from 17 s (20 atoms, 36 k-points) to 5.2 min (80 atoms, 32 k-points, cell with vacuum) on 16 vCPUs, summing to 27 min.", "r²SCAN single point, 6 runs (10 atoms): from 8 s (81 k-points) to 2.1 min (1,472 k-points) on 4 vCPUs (AMD EPYC), summing to 4.3 min.", "r²SCAN single point (10 atoms, 108 k-points): 6 s on 4 vCPUs (AMD EPYC).", "r²SCAN relaxation in a fixed cell, 8 runs (cell with vacuum): from 25 s (50 atoms, 4 k-points, 5 steps) to 97 s (80 atoms, 4 k-points, 7 steps) on 16 vCPUs, summing to 7.6 min.", "r²SCAN single point with band energies, 3 runs (cell with vacuum): from 76 s (90 atoms, 6 k-points, bands at 14 k-points) to 84 s (80 atoms, 6 k-points, bands at 14 k-points) on 16 vCPUs (AMD EPYC), summing to 4.0 min.", "r²SCAN single point with band energies (10 atoms, 3×3×3 k-mesh, bands at 1 k-point): 5 s on 4 vCPUs (AMD EPYC).", "HSE06 single point with band energies (10 atoms, 3×3×3 k-mesh, bands at 1 k-point): 7 s on 16 vCPUs (AMD EPYC).", "HSE06 single point (50 atoms, 4 k-points, cell with vacuum): 96 s on 16 vCPUs (AMD EPYC).", "Together these used 17 vCPU-hours.", "These runs were for 8 cuts of its faces together."]}}